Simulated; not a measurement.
{"formula": "CH5N7O3", "space_group": "C2/c", "property": "effective masses", "method": {"name": "r²SCAN+rVV10 without spin–orbit coupling or phonons, as the bare bands' conductivity masses, averaged over each edge's carriers at 300 K", "program": "The DFT code and BoltzTraP2 26.3.1"}, "notes": ["A carrier's mass is the harmonic mean over directions.", "The distance to the next band is the least at one k-point, among the states within 0.1 eV of the edge.", "A density-of-states mass gives the effective density of states at 300 K, and can lie under the conductivity mass where a band isn't parabolic.", "Coordinates of k are in the reciprocal axes of the conventional cell.", "The remaining notes are on the crystal's structure and ground state.", "In a crystal of molecules, the gap in r²SCAN+rVV10 was typically 35 to 45% narrower than by G₀W₀ in our tests."], "caution": "Some of these results are doubtful; see the notes after them.", "values": {"electron_mass_mₑ": 6.7, "electron_masses_by_direction_mₑ": {"along b": 2.9, "at 9° from the normal to the bc plane": 16, "at 9° from c": 25}, "electron_density_of_states_mass_mₑ": 8.2, "effective_density_of_conduction_states_at_300_K_per_cm3": 5.9e+20, "conduction_bottom_at": "near k = (0.8, 0.47, 0.08)", "distance_to_the_next_conduction_band_eV": 0.0, "hole_mass_mₑ": 8.6, "hole_masses_by_direction_mₑ": {"at 14° from [10−1]": 5.1, "along [101]": 12, "along b": 14}, "hole_density_of_states_mass_mₑ": 6.8, "effective_density_of_valence_states_at_300_K_per_cm3": 4.4e+20, "valence_top_at": "zone-boundary point k = (1, 0, 0)", "distance_to_the_next_valence_band_eV": 0.0}, "structure": {"cell": {"a": 17.405, "b": 5.068, "c": 14.17, "beta": 110.81}, "sites": [["C", "8f", 0.1288, 0.156, 0.245], ["H", "8f", 0.0408, 0.0519, 0.6336], ["H", "8f", 0.0712, 0.1768, 0.7565], ["H", "8f", 0.1294, 0.4164, 0.1232], ["H", "8f", 0.159, 0.1238, 0.4665], ["H", "8f", 0.2396, 0.0352, 0.9577], ["O", "8f", 0.0368, 0.2264, 0.9806], ["O", "8f", 0.0483, 0.4642, 0.8586], ["O", "8f", 0.13, 0.4696, 0.5134], ["N", "8f", 0.0707, 0.4057, 0.9491], ["N", "8f", 0.0759, 0.035, 0.7084], ["N", "8f", 0.1463, 0.367, 0.1996], ["N", "8f", 0.1792, 0.1813, 0.342], ["N", "8f", 0.18, 0.0167, 0.4194], ["N", "8f", 0.206, 0.5121, 0.2676], ["N", "8f", 0.2252, 0.4048, 0.3534]], "relaxed_in": "r²SCAN+rVV10", "starting_structure": "a measured one from the Crystallography Open Database"}, "ground_state": {"method": "r²SCAN+rVV10", "program": "dft", "energy_above_hull_meV_per_atom": 483, "magnetic_order": "none"}, "notes_on_the_results": {"notes": ["HSE06 puts the conduction bottom at zone-boundary point k = (0.5, 0.5, 0), so the electrons' masses may differ from these.", "The remaining notes are on the crystal's structure and ground state.", "Its volume ends 7% smaller than in the measured structure from which it began. The calculation leaves out thermal and zero-point expansion."], "on_the_method": {"known_error": "We have no test on crystals of molecules or on bands as narrow as its electrons' and holes', whose masses depend strongly on the functional, and whose real carriers often hop as small polarons."}}, "run_times": {"this_property": ["r²SCAN+rVV10 single point with band energies, 6 runs (64 atoms, 25 k-points): from 6 s (bands at 1 k-point) to 1.9 min (bands at 320 k-points) on 16 vCPUs, summing to 6.2 min.", "BoltzTraP2, band interpolation and Boltzmann transport (64 atoms, 14 bands, 242 irreducible k-points): 6 s on 4 vCPUs (AMD EPYC).", "Together these used 1.7 vCPU-hours."]}}